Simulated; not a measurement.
{"formula": "PuO2(O2)·4H2O", "space_group": "C2/c", "property": "effective masses", "method": {"name": "r²SCAN+rVV10 without spin–orbit coupling or phonons, as the bare bands' conductivity masses, averaged over each edge's carriers at 300 K", "program": "The DFT code and BoltzTraP2 26.3.1"}, "notes": ["A carrier's mass is the harmonic mean over directions.", "The distance to the next band is the least at one k-point, among the states within 0.1 eV of the edge.", "A density-of-states mass is that of one band with both spins which would hold as many carriers.", "The moments are held in their order, which a real crystal may have lost at 300 K. Another order, even of nearly the same energy, can halve or double a heavy mass.", "Values are capped at 50 mₑ. A heavier mass is only rough, and the interpolation's noise can make it far too light.", "In reality an actinide's 5f bands are much changed by spin–orbit coupling and by correlation, which are left out, so the figures for any edge that is made of them are only a rough guide.", "Coordinates of k are in the reciprocal axes of the conventional cell.", "The remaining notes are on the crystal's structure and ground state.", "A partly filled 5f shell has several states in r²SCAN, and a calculation can end in one that is up to 0.1 eV per atom above the lowest, with another gap and another ranking of the magnetic orders.", "r²SCAN puts the filled 5f levels of plutonium too high and the empty ones too low, so the real gap may be much wider than r²SCAN's, as it was by 1.5 to 2 eV in our tests of three dioxides.", "r²SCAN+rVV10 can choose the wrong magnetic order, or give one to a crystal that really has none."], "caution": "Some of these results are doubtful; see the notes after them.", "values": {"electron_mass_mₑ": 13, "electron_masses_by_direction_mₑ": {"along c": 4.4, "along b": "over 50", "normal to the bc plane": "over 50"}, "electron_density_of_states_mass_mₑ": 13, "effective_density_of_conduction_states_at_300_K_per_cm3": 1.1e+21, "conduction_bottom_at": "zone-boundary point k = (0.5, 0.5, 0)", "distance_to_the_next_conduction_band_of_its_spin_eV": 0.01, "distance_to_the_conduction_bottom_of_the_other_spin_eV": 0.37, "hole_mass_mₑ": "over 50", "hole_masses_by_direction_mₑ": {"at 4° from c": "over 50", "along b": "over 50", "at 4° from the normal to the bc plane": "over 50"}, "hole_density_of_states_mass_mₑ": 22, "effective_density_of_valence_states_at_300_K_per_cm3": 2.6e+21, "valence_top_at": "zone-boundary point k = (0, 0, 0.5)", "distance_to_the_next_valence_band_of_its_spin_eV": 0.0, "distance_to_the_valence_top_of_the_other_spin_eV": 0.08}, "structure": {"cell": {"a": 13.894, "b": 6.413, "c": 8.471, "beta": 123.49}, "sites": [["Pu", "4a", 0, 0, 0], ["O", "8f", 0.0241, 0.2549, 0.0934], ["O", "8f", 0.0617, 0.1209, 0.8063], ["O", "8f", 0.1653, 0.4874, 0.9602], ["O", "8f", 0.2027, 0.0817, 0.6674], ["H", "8f", 0.1082, 0.4099, 0.4401], ["H", "8f", 0.1215, 0.3599, 0.8946], ["H", "8f", 0.2485, 0.4476, 0.3814], ["H", "8f", 0.2483, 0.4449, 0.195]], "relaxed_in": "r²SCAN+rVV10", "starting_structure": "a guess, made by putting other elements into another crystal's structure, and relaxing or resizing it with learned potentials"}, "ground_state": {"method": "r²SCAN+rVV10", "program": "dft", "energy_above_hull_meV_per_atom": 16, "magnetic_order": "ferromagnetic", "kind_of_order_is_decided_in_this_method": false}, "notes_on_the_results": {"notes": ["The conduction band comes within 0.02 eV of its bottom at the zone-boundary point k = (1, 0, 0) too.", "Electrons, whose edge lies at the zone-boundary point k = (0.5, 0.5, 0): 4.38 mₑ along c, 2700 along b and 5000 normal to the bc plane, with a harmonic mean of 13.1. Their band comes within 0.02 eV of that edge at the zone-boundary point k = (1, 0, 0), where the gap counts as direct. Their density-of-states mass, that of one band with both spins which would hold as many carriers as all their valleys do, is 12.8 mₑ. At the edge's own wavevector, the next band of its spin lies 0.16 eV higher. Among the states within 0.1 eV of the edge, that vertical distance falls to about 0.01 eV. The other spin's edge lies about 0.37 eV higher.", "The valence band comes within 0.02 eV of its top at the zone-boundary point k = (1, 0, 0) too.", "Holes, whose edge lies at the zone-boundary point k = (0, 0, 0.5): 50.0 mₑ at 4° from c, 130 along b and 140 at 4° from the normal to the bc plane, with a harmonic mean of 87. Their band comes within 0.02 eV of that edge at the zone-boundary point k = (1, 0, 0), where the gap counts as direct. Their density-of-states mass, that of one band with both spins which would hold as many carriers as all their valleys do, is 22.0 mₑ. Two bands of one spin meet at the edge, to within 5 meV. The other spin's edge lies about 0.08 eV lower.", "HSE06 puts the conduction bottom near k = (0, 0.4, 0), so the electrons' masses may differ from these.", "HSE06 puts the valence top near k = (0, 0.4, 0), so the holes' masses may differ from these.", "The gap of these bands, 1.41 eV, is well under HSE06's, 2.87, so their edges may be other states than the real ones, or have other shapes.", "The remaining notes are on the crystal's structure and ground state.", "The ground state's moments on plutonium are the spins alone, without the orbital moments that spin–orbit coupling brings. The real moments on plutonium, and their order, may be quite different, or they may vanish.", "The magnetic order is undecided, since the lowest states are too close to rank with confidence."], "on_the_method": {"known_error": "We have no test on magnets or on bands as narrow as its electrons' and holes', whose masses depend strongly on the functional, and whose real carriers often hop as small polarons."}}, "run_times": {"this_property": ["r²SCAN+rVV10 single point with band energies, 5 runs (34 atoms, 144 k-points, spin-polarised): from 2.0 min (bands at 2 k-points) to 3.0 min (bands at 320 k-points) on 16 vCPUs (Intel Xeon), summing to 13 min.", "BoltzTraP2, band interpolation and Boltzmann transport (34 atoms, 12 bands, 314 irreducible k-points): 5 s on 4 vCPUs (AMD EPYC).", "Together these used 3.4 vCPU-hours."]}}